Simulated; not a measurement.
{"property": "formation energy and charge levels of a defect in a 2D semiconductor or insulator", "host": "monolayer PtSe₂ (1T)", "formula": "PtSe2", "defect": "Pd on a site of Pt beside N on a site of Se", "symbol": "Pd_Pt–N_Se", "series": ["Atoms on a site of Pt, beside N on a site of Se, in monolayer PtSe₂, with what is put in changing", "Monolayers with Pd on the site of a cation beside N on the site of an anion, with the host changing"], "method": "Plane-wave PAW DFT in our DFT code, on a free-standing monolayer that repeats only in its plane, with no symmetry and no vibrations. r²SCAN+rVV10 made 83 rough relaxations in a cell of 36 sites at one k-point, from different sites, remade bonds, random moves and net spins, and from the lowest neutral shapes among 120 relaxations in a learned potential. The search had no starts from the learned potential PET-MAD. In 3,051 other cases its starts gave a neutral form over 0.1 eV (4% of a typical gap) below the other first starts' in 1.0%, and such a form of another defect in 2.4%. That test covered only neutral states. r²SCAN+rVV10 relaxed the lowest few at each charge in the main cell of 75 sites at Γ, and HSE06, which has no dispersion here, relaxed the lowest few of those, and each charge's shape at the next. r²SCAN+rVV10 also tried HSE06's lowest. rev-vdW-DF2 relaxed only r²SCAN+rVV10's lowest, or failing that HSE06's. Each of these three functionals has its own lattice, which is held. Forces were brought under 0.025 eV/Å. The charges from −2 to +2 were tried. The screened hybrid is a single point on HSE06's structure. It is r²SCAN with a share of exact exchange that follows the sheet's calculated screening, from 6% at short range to 100% at long range. Spin–orbit coupling is only in the values that name it, which are single points with any moment along the normal. Each listed charge's lowest state in the main cell was tested by our DFT code's search for lower electronic states. A charged cell is corrected to a lone defect by our own form of the dielectric-slab correction (after Komsa and others, Phys. Rev. X 4, 031044), with r²SCAN+rVV10's static polarisabilities and the far atoms' potentials.", "lab_check_and_known_error": "This kind missed its lab check for levels, sites and ionisation energies, and passed it for the type of doping. The levels were measured by tunnelling in Mo and W dichalcogenides on substrates, while these sheets are free, and are themselves uncertain by 0.1 to 0.35 eV. With spin–orbit shifts added, HSE06's one-electron levels missed 21 measured depths by 0.30 eV on average (14% of the gap, against a mark of 10%), mostly by being shallower, and ordered 87% of clearly different pairs rightly. Its charge transition levels missed 12 by 0.29 eV (15%), the screened hybrid's by 0.27 (14%), and both ordered only 55% rightly. HSE06 had the measured type of doping in 24 of 26 cases, and the site, shape or spin in 10 of 14, some of them measured on thicker crystals, and two hosts' ionisation energies missed by 3% on average. Before doubtful measurements were set aside those were 25 of 29, 10 of 15 and, for three hosts, 6%. No formation energy was checked against a measurement. In r²SCAN+rVV10, and mostly in Mo and W dichalcogenides, a cell about twice as large moved formation energies and levels by 0.02 eV on average (under 1% of the mean energy or gap), though a shallow carrier's can move by 0.2. In that functional VASP repeated 49 formation energies to 0.02 eV on average (0.7% of their mean size), and 99 levels to under 0.01 eV (0.3% of the gap). In 59 cases from across this kind, a search with three times the starts found an HSE06 state that was over 0.1 eV lower (4% of a typical gap) at 10 of 195 charges, by up to 0.85 eV, though at none in a Mo or W dichalcogenide.", "definitions": "A defect counts as named while its guests stay near their sites and no other atom leaves its own by most of a bond. Other defects of the same atoms, such as swaps, weren't searched in full. Charge transition levels are thermodynamic, between the lowest shapes and spins found at each charge, and include the weakly screened energy of charging a sheet in vacuum. Of the band gaps, only the screened hybrid's and G₀W₀'s have that energy too, so a level just beyond another method's edge (a negative depth) can be inside a free sheet's gap. The screened hybrid's depths can be a few tenths of an eV too large, as its gap is mostly wider than G₀W₀'s and lacks spin–orbit coupling. A substrate or a dielectric would narrow the gap, and make donors and acceptors shallower. A carrier spreads over the cell if its mean weight on the outer half of the atoms is over 60% of that on all. A charge that is only such a carrier isn't counted, and a method that doesn't hold a charge has no value for its levels. A defect that is positive at mid-gap acts as a donor, and one that is negative as an acceptor, while a neutral one may still be a deep trap. There two charges are given where a level lies within 0.1 eV, and a neutral defect's spread carrier counts as given up. The screening length is 2π times the in-plane polarisability. One-electron levels are Kohn–Sham eigenvalues above that method's valence band, aligned by the far atoms with no charge correction. They're among the ten bands on either side of the last filled one, less those that spread over the cell. Without spin or spin–orbit coupling each holds two electrons. HSE06's solid reservoirs have r²SCAN+rVV10's cells, which are scaled to its own minimum unless they hold layers, chains or molecules. In a limit that is rich in one of the host's elements, the monolayer sets the other's, and no further compound is considered. A method in which the monolayer is unstable against its elements has no such limits. Heights count from the bent sheet, and nearest atoms are in Å from the defect's middle, with z along the normal. Moments are Hirshfeld's. A small v is a vacancy.", "notes": ["HSE06 suits metals poorly, so its formation energies that rest on metallic Pt are less sure, though the levels don't rest on that. In HSE06, r²SCAN+rVV10 and rev-vdW-DF2 that metal has a cohesion of about 4.9, 6.1 and 5.9 eV an atom.", "HSE06 suits metals poorly, so its formation energies that rest on metallic Pd are less sure, though the levels don't rest on that. In HSE06, r²SCAN+rVV10 and rev-vdW-DF2 that metal has a cohesion of about 3.0, 4.4 and 4.0 eV an atom.", "Pd_Pt–N_Se(-1) has opposed moments in HSE06, which favours them, so it may be a broken-symmetry stand-in for the true spin state. Its largest moment is 0.7 μB there, and 0.0 in r²SCAN+rVV10.", "In r²SCAN+rVV10 the level to the charge +2 lies well inside the valence band, and isn't listed.", "In r²SCAN+rVV10 the level to the charge -2 lies well inside the conduction band, and isn't listed.", "In the screened hybrid the charge +1 is stable over less than 0.15 eV, which is within the method's error."], "host_values": {"lattice_constants_Å": {"HSE06": [3.692], "r²SCAN+rVV10": [3.684], "rev-vdW-DF2": [3.719]}, "bonds_in_HSE06_Å": {"Pt–Se": [2.5]}, "band_gap_eV": {"HSE06": 1.98, "screened hybrid": 2.47, "r²SCAN+rVV10": 1.57, "rev-vdW-DF2": 1.3, "r²SCAN+rVV10 with spin–orbit coupling": 1.4, "G₀W₀ from r²SCAN, on HSE06's structure": 2.35}, "valence_band_from_the_vacuum_eV": {"HSE06": -6.13, "screened hybrid": -6.44, "r²SCAN+rVV10": -5.95, "rev-vdW-DF2": -5.86, "r²SCAN+rVV10 with spin–orbit coupling": -5.75}, "static_screening_length_in_r²SCAN+rVV10_Å": 45.9, "formation_energy_eV_per_formula_unit": {"HSE06": -1.55, "r²SCAN+rVV10": -1.06, "rev-vdW-DF2": -0.88}}, "formation_energy_when_neutral_eV": {"from fcc Pd, N₂ gas, fcc Pt and solid Se (P3_121)": {"HSE06": 4.33, "r²SCAN+rVV10": 3.71, "rev-vdW-DF2": 3.55}, "on the two limits": "They are lower bounds, since a guest's own compounds with the host's elements may form first, which can raise them by several eV.", "Pt-rich, with Pd from fcc Pd and N from N₂ gas": {"HSE06": 3.55, "r²SCAN+rVV10": 3.18, "rev-vdW-DF2": 3.11}, "Se-rich, with Pd from fcc Pd and N from N₂ gas": {"HSE06": 2.78, "r²SCAN+rVV10": 2.64, "rev-vdW-DF2": 2.67}}, "energy_to_part_it_into_its_two_neutral_defects_eV": {"HSE06": -0.06, "r²SCAN+rVV10": -0.05, "rev-vdW-DF2": -0.05}, "charge_with_the_Fermi_level_at_mid_gap": {"HSE06": "0", "screened hybrid": "0", "r²SCAN+rVV10": "0", "rev-vdW-DF2": "0"}, "charges_stable_within_the_gap": {"HSE06": [0, -1], "screened hybrid": [1, 0, -1]}, "charge_transition_levels": [{"transition": "(+1/0)", "caution": "Some of these results are doubtful; see the notes after them.", "from_the_vacuum_eV": {"HSE06": -6.48, "screened hybrid": -6.42, "r²SCAN+rVV10": -6.28, "rev-vdW-DF2": -6.02, "r²SCAN+rVV10 with spin–orbit coupling": -6.25}, "above_the_valence_band_eV": {"HSE06": -0.34, "screened hybrid": 0.03, "r²SCAN+rVV10": -0.33, "rev-vdW-DF2": -0.16, "r²SCAN+rVV10 with spin–orbit coupling": -0.5}, "below_the_conduction_band_eV": {"HSE06": 2.32, "screened hybrid": 2.45, "r²SCAN+rVV10": 1.9, "rev-vdW-DF2": 1.46, "r²SCAN+rVV10 with spin–orbit coupling": 1.89}, "notes_on_the_results": {"caution": ["At the charge +1 the carrier is lower when spread over the cell in HSE06 and r²SCAN+rVV10, where a higher state that holds it is counted."]}}, {"transition": "(0/-1)", "from_the_vacuum_eV": {"HSE06": -4.45, "screened hybrid": -4.46, "r²SCAN+rVV10": -4.46, "rev-vdW-DF2": -4.62, "r²SCAN+rVV10 with spin–orbit coupling": -4.45}, "above_the_valence_band_eV": {"HSE06": 1.68, "screened hybrid": 1.99, "r²SCAN+rVV10": 1.5, "rev-vdW-DF2": 1.24, "r²SCAN+rVV10 with spin–orbit coupling": 1.3}, "below_the_conduction_band_eV": {"HSE06": 0.29, "screened hybrid": 0.49, "r²SCAN+rVV10": 0.08, "rev-vdW-DF2": 0.06, "r²SCAN+rVV10 with spin–orbit coupling": 0.1}}], "agreement_of_the_methods": "HSE06, r²SCAN+rVV10 and rev-vdW-DF2 agree on the sign of the formation energy from the elements, and span 0.78 eV, or 18% of the largest. HSE06, screened hybrid, r²SCAN+rVV10 and rev-vdW-DF2 agree on its charge at mid-gap. From the vacuum, the 4 functionals' (+1/0) levels span 0.46 eV, or 23% of HSE06's gap. From the vacuum, the 4 functionals' (0/-1) levels span 0.17 eV, or 9% of HSE06's gap.", "states": [{"charge": 1, "method": "HSE06", "net_spin_μB": 0, "structure": "One Pd lies 0.09 Å along the normal and 0.12 Å sideways from a site of Pt, with 1 N at 2.13 Å and 5 Se at 2.48 and 2.50 (×4) Å. One N lies 0.84 Å inwards and 0.05 Å sideways from a site of Se, with 2 Pt at 2.02 Å and 1 Pd at 2.13 Å. The two sites are 2.50 Å apart. The Pd and the N are 2.13 Å apart.", "Bader_charges_e": ["Pd +0.39", "N -0.63"], "one_electron_levels_in_the_gap_eV": {"HSE06": ["0.68: empty, 42% on N, 33% on Se, 20% on Pt", "1.68: empty, 65% on Se, 21% on Pd, 14% on Pt", "1.74: empty, 53% on Se, 20% on Pd, 19% on Pt, 7% on N", "1.96: empty, 64% on Se, 35% on Pt"], "r²SCAN+rVV10 with spin–orbit coupling": ["0.16 (×2): empty", "1.06 (×2): empty", "1.13 (×2): empty", "1.33 (×2): empty"]}, "charge_correction_eV": 0.73, "nearest_atoms": ["Pd 0.00 -1.03 -0.19", "N 0.00 1.03 0.34", "Pt 1.71 1.99 -0.18", "Pt -1.71 1.99 -0.18", "Se 1.79 -2.12 1.19", "Se -1.79 -2.12 1.19", "Se 0.00 -3.23 -1.32", "Se 1.91 -0.12 -1.52", "Se -1.90 -0.12 -1.52", "Se 0.00 3.22 -1.53", "Se 3.56 0.98 1.20", "Se -3.56 0.98 1.20", "Se -1.79 4.10 1.20", "Se 1.79 4.10 1.20", "Pt 1.84 -4.32 -0.03", "Pt -1.84 -4.32 -0.03", "Pt 3.68 -1.15 -0.09", "Pt -3.68 -1.15 -0.09"]}, {"charge": 0, "method": "HSE06", "net_spin_μB": 1, "structure": "One Pd lies 0.08 Å along the normal and 0.12 Å sideways from a site of Pt, with 1 N at 2.13 Å and 5 Se at 2.49 (×3) and 2.51 (×2) Å. One N lies 0.75 Å inwards from a site of Se, with 2 Pt at 2.09 Å and 1 Pd at 2.13 Å. The two sites are 2.50 Å apart. The Pd and the N are 2.13 Å apart.", "largest_moments_μB": ["N 0.79", "Pt 0.06", "Pt 0.06"], "Bader_charges_e": ["Pd +0.42", "N -0.67"], "one_electron_levels_in_the_gap_eV": {"HSE06": ["1.83: up, empty, 64% on Se, 18% on Pd, 18% on Pt", "1.88: up, empty, 53% on Se, 23% on Pt, 17% on Pd, 6% on N", "1.76: down, empty, 47% on Se, 21% on Pt, 16% on Pd, 15% on N", "1.83: down, empty, 64% on Se, 18% on Pd, 18% on Pt"], "r²SCAN+rVV10 with spin–orbit coupling": ["1.10: empty", "1.21 (×2): empty", "1.24: empty"]}, "nearest_atoms": ["Pd 0.00 -1.02 -0.18", "N 0.00 1.02 0.42", "Pt -1.74 2.01 -0.19", "Pt 1.74 2.01 -0.19", "Se 1.80 -2.11 1.20", "Se -1.80 -2.11 1.20", "Se 0.00 -3.24 -1.32", "Se 1.89 -0.10 -1.52", "Se -1.89 -0.10 -1.52", "Se 0.00 3.18 -1.53", "Se 3.57 0.99 1.19", "Se -3.57 0.99 1.19", "Se -1.78 4.10 1.19", "Se 1.78 4.10 1.19", "Pt 1.84 -4.30 -0.02", "Pt -1.84 -4.30 -0.02", "Pt 3.68 -1.13 -0.10", "Pt -3.68 -1.13 -0.10"]}, {"charge": -1, "method": "HSE06", "net_spin_μB": 0, "structure": "One Pd lies 0.05 Å along the normal and 0.09 Å sideways from a site of Pt, with 1 N at 2.31 Å and 5 Se at 2.47 (×2), 2.50 (×2) and 2.64 Å. One N lies 0.57 Å inwards and 0.13 Å sideways from a site of Se, with 2 Pt at 2.10 Å and 1 Pd at 2.31 Å. The two sites are 2.50 Å apart. The Pd and the N are 2.31 Å apart.", "largest_moments_μB": ["N 0.67", "Pd -0.29", "Se -0.23"], "Bader_charges_e": ["Pd +0.38", "N -0.66"], "one_electron_levels_in_the_gap_eV": {"HSE06": ["0.01: up, filled, 60% on Se, 24% on N, 14% on Pt", "0.12: up, filled, 75% on Se, 12% on Pt, 11% on N", "0.13: down, filled, 76% on Se, 12% on Pt, 10% on N", "0.87: down, filled, 53% on Se, 17% on N, 17% on Pd, 14% on Pt"], "r²SCAN+rVV10 with spin–orbit coupling": ["0.12 (×2): filled", "0.58 (×2): filled", "1.36 (×2): empty"]}, "charge_correction_eV": 0.76, "nearest_atoms": ["Pd 0.00 -1.09 -0.15", "N 0.00 1.09 0.62", "Pt -1.71 2.00 -0.17", "Pt 1.71 2.00 -0.17", "Se -1.80 -2.19 1.19", "Se 1.80 -2.19 1.20", "Se 1.84 -0.11 -1.47", "Se -1.84 -0.11 -1.47", "Se 0.00 -3.41 -1.40", "Se 0.00 3.16 -1.52", "Se -1.77 4.11 1.19", "Se 1.77 4.11 1.19", "Se 3.55 0.95 1.20", "Se -3.55 0.95 1.21", "Pt -3.66 -1.16 -0.09", "Pt 3.66 -1.16 -0.09", "Pt 1.84 -4.36 -0.04", "Pt -1.84 -4.36 -0.04"], "next_states_found": [{"higher_by_eV": {"HSE06": 0.08}, "net_spin_μB": 0, "structure": "One Pd lies 0.08 Å along the normal and 0.17 Å sideways from a site of Pt, with 1 N at 2.15 Å and 5 Se at 2.45 (×2), 2.53 (×2) and 2.60 Å. One N lies 0.55 Å inwards from a site of Se, with 2 Pt at 2.13 Å and 1 Pd at 2.15 Å. The two sites are 2.50 Å apart. The sheet bends by 0.2 Å across the cell. The Pd and the N are 2.16 Å apart."}, {"higher_by_eV": {"HSE06": 0.12}, "net_spin_μB": 2, "structure": "One Pd lies 0.07 Å along the normal and 0.15 Å sideways from a site of Pt, with 1 N at 2.09 Å and 5 Se at 2.49 (×2), 2.53, 2.69 and 2.72 Å. One N lies 0.79 Å inwards from a site of Se, with 2 Pt at 2.08 Å and 1 Pd at 2.09 Å. The two sites are 2.50 Å apart. The sheet bends by 0.2 Å across the cell. The Pd and the N are 2.09 Å apart."}]}], "lowest_neutral_shapes_of_the_search": [{"method": "r²SCAN+rVV10, roughly, in the small cell", "above_the_lowest_eV": 0.0, "net_spin_μB": 1, "structure": "One Pd lies 0.05 Å along the normal and 0.12 Å sideways from a site of Pt, with 1 N at 2.14 Å and 5 Se at 2.50 (×3) and 2.52 (×2) Å. One N lies 0.73 Å inwards from a site of Se, with 2 Pt at 2.09 Å and 1 Pd at 2.14 Å. The two sites are 2.51 Å apart. The Pd and the N are 2.14 Å apart."}, {"method": "r²SCAN+rVV10, roughly, in the small cell", "above_the_lowest_eV": 1.51, "net_spin_μB": 1, "structure": "One Se lies 0.34 Å outwards and 1.06 Å sideways from a site of Se, with 1 N at 1.85 Å and 2 Pt at 2.45 and 2.57 Å. From it, that site's other neighbours are 1 Pt at 3.63 Å. One Pd lies on a site of Pt, with 5 Se at 2.45, 2.47 (×2), 2.49 and 2.64 Å. One N lies 0.12 Å inwards and 0.97 Å sideways from a site of Se, with 1 Se at 1.85 Å and 2 Pt at 2.17 and 2.20 Å. The Pd and the N are 3.30 Å apart."}, {"method": "r²SCAN+rVV10, roughly, in the small cell", "above_the_lowest_eV": 1.61, "net_spin_μB": 1, "structure": "One Se lies 0.30 Å outwards and 1.18 Å sideways from a site of Se, with 1 N at 1.83 Å, 1 Pd at 2.41 Å and 1 Pt at 2.58 Å. From it, that site's other neighbours are 1 Pt at 3.67 Å. One Pd lies 0.14 Å along the normal and 0.11 Å sideways from a site of Pt, with 1 N at 2.23 Å and 5 Se at 2.41, 2.51 (×3) and 2.54 Å. One N lies 0.09 Å inwards and 0.90 Å sideways from a site of Se, with 1 Se at 1.83 Å, 1 Pt at 2.15 Å and 1 Pd at 2.23 Å. From it, that site's other neighbours are 1 Pt at 3.33 Å. The Pd and the N are 2.23 Å apart."}], "run_times": ["r²SCAN+rVV10 single point in our DFT code (36 atoms): 16 s on 4 vCPUs (AMD EPYC).", "r²SCAN+rVV10 rough relaxations of the search, up to eight in turn, in our DFT code, 18 runs (36 atoms): 93 to 1,824 s each on 4 vCPUs (AMD EPYC 9755).", "relaxations with a learned potential, and not DFT (36 atoms): 8 s on one shared H100.", "r²SCAN+rVV10 single point in our DFT code, 5 runs (75 atoms): 33 to 180 s each on 16 vCPUs (AMD EPYC, AMD EPYC 9755).", "r²SCAN+rVV10 relaxation in our DFT code, 12 runs (75 atoms): 133 to 561 s each on 16 vCPUs (AMD EPYC 9755, Intel Xeon Platinum 8488C).", "HSE06 single point in our DFT code (75 atoms): 195 s on 16 vCPUs (AMD EPYC).", "HSE06 relaxation in our DFT code, 8 runs (75 atoms): 15 to 25 s each on one H100.", "HSE06 search for a lower electronic state in our DFT code, 4 runs (75 atoms): 37 to 88 s each on one H100.", "r²SCAN+rVV10 search for a lower electronic state in our DFT code, 3 runs (75 atoms): 322 to 1,171 s each on 16 vCPUs (AMD EPYC 9755, Intel Xeon 6975P-C).", "screened hybrid single point in our DFT code (75 atoms): 23 s on one H200.", "screened hybrid single point with a search for a lower electronic state in our DFT code, 3 runs (75 atoms): 43 to 90 s each on one H100.", "rev-vdW-DF2 single point in our DFT code (75 atoms): 33 s on 16 vCPUs (AMD EPYC).", "rev-vdW-DF2 relaxation with a search for a lower electronic state in our DFT code, 3 runs (75 atoms): 116 to 330 s each on 16 vCPUs (AMD EPYC 9755).", "r²SCAN+rVV10 spin–orbit single point in our DFT code (75 atoms): 12 s on one H100.", "r²SCAN+rVV10 spin–orbit single point with a search for a lower electronic state in our DFT code, 3 runs (75 atoms): 19 to 34 s each on one H100."]}